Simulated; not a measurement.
{"formula": "Hf2CoPdCu2Al2", "space_group": "P-4m2", "property": "relaxed structure and formation energy", "method": {"name": "r²SCAN", "program": "dft", "known_error": "On magnetic metals in our tests, it missed measured formation enthalpies by 0.08 eV per atom and volumes by 2% on average. Its competing phases and elements may have used any of our builds. Put on one zero, their energies agreed within 0.13 meV per atom in nine of ten, but about one magnetic run in fifty ended in another state."}, "notes": ["A learned potential took the relaxation's first steps, and DFT finished it. No distortion of lower symmetry was looked for, except any that an order of spins or orbitals brings, so the crystal may be unstable against one.", "The values with spin–orbit coupling rest on a further run, with no atom moved and the spins started along c. All the others leave it out.", "The hull is built from a list of measured and predicted phases of these elements, in the same method. Most of those were relaxed by a learned potential and then loosely by DFT, which in a few left the potential's cell as it was.", "In our tests the cohesive energies of 22 transition metals missed by 0.4 eV per atom on average, and a compound carries its elements' errors in proportion.", "The states at the Fermi level are averaged over about 0.1 eV.", "A label such as Cu1 counts that element's sites, in the structure's order.", "Our list of phases has no other structure of this formula, so none was compared.", "r²SCAN puts the magnetic metals Cr, Fe and Co too low in energy beside many of their compounds, so one that has been made can seem unstable, most of all where that element is among its competing phases. In our tests, the formation energies of CoSb, Co₂P, Zr₂Co, HfCo₂, FeGe, FeSi and Cr₃Si lay about 0.1 to 0.2 eV per atom above measured ones, but those of Pt's alloys with Cr or Fe (CrPt₃, FePt, FePt₃ and Fe₃Pt) lay about as far below.", "r²SCAN can give a metal moments that are too large, or that the real one lacks, and can choose the wrong order."], "values": {"formation_energy_eV_per_atom": -0.511, "energy_above_hull_meV_per_atom": 32, "cohesive_energy_eV_per_atom": 5.08, "band_gap_eV": 0.0, "states_at_fermi_level_per_eV_per_atom": 0.33, "unenhanced_sommerfeld_coefficient_mJ_per_K2_per_mol_of_atoms": 0.79, "density_g_per_cm3": 9.79, "volume_Å3_per_atom": 14.92, "magnetic_order": "antiferromagnetic", "kind_of_order_is_decided_in_this_method": true, "net_moment_μB_per_formula_unit": 0.0, "formation_energy_with_spin_orbit_eV_per_atom": -0.511, "band_gap_with_spin_orbit_eV": 0.0, "states_at_fermi_level_with_spin_orbit_per_eV_per_atom": 0.34, "dimensions_of_bonding": 3, "is_polar": false, "nearest_neighbours_Å": {"Hf–Co": 2.65, "Hf–Cu": 2.65, "Co–Al": 2.66, "Cu–Al": 2.66, "Pd–Al": 2.71}, "neighbours": {"Hf": "2 Co at 2.65 Å, 4 Cu (2 at 2.65 and 2 at 2.72 Å), 2 Pd at 2.72 Å and 6 Al (1 at 3.02, 4 at 3.09 and 1 at 3.23 Å)", "Co": "4 Hf at 2.65 Å, 4 Al at 2.66 Å and 6 Cu (4 at 3.09 and 2 at 3.13 Å)", "Pd": "4 Al at 2.71 Å, 4 Hf at 2.72 Å and 6 Cu (4 at 3.09 and 2 at 3.13 Å)", "Cu1": "4 Hf at 2.65 Å, 4 Al at 2.66 Å, 4 Co at 3.09 Å and 2 Pd at 3.13 Å", "Cu2": "4 Al at 2.71 Å, 4 Hf at 2.72 Å, 4 Pd at 3.09 Å and 2 Co at 3.13 Å", "Al": "2 Co at 2.66 Å, 4 Cu (2 at 2.66 and 2 at 2.71 Å), 2 Pd at 2.71 Å and 6 Hf (1 at 3.02, 4 at 3.09 and 1 at 3.23 Å)"}, "lowest_mixture_of_other_formulas": [{"formula": "Hf3PdCu2Al3", "space_group": "P-62m", "share_of_atoms": 0.45, "formation_energy_eV_per_atom": -0.579, "structure_is_from": "our own calculations"}, {"formula": "Co2HfAl", "space_group": "Fm-3m", "share_of_atoms": 0.25, "formation_energy_eV_per_atom": -0.554, "structure_is_from": "the Materials Project"}, {"formula": "HfPdCu4", "space_group": "F-43m", "share_of_atoms": 0.225, "formation_energy_eV_per_atom": -0.333, "structure_is_from": "OQMD"}, {"formula": "PdAl", "space_group": "P2_13", "share_of_atoms": 0.075, "formation_energy_eV_per_atom": -0.926, "structure_is_from": "the Materials Project"}], "energy_above_that_mixture_meV_per_atom": 32}, "structure": {"cell": {"a": 4.369, "c": 6.253}, "sites": [["Hf", "2g", 0, 0.5, 0.2403], ["Co", "1a", 0, 0, 0], ["Pd", "1c", 0.5, 0.5, 0.5], ["Cu", "1b", 0.5, 0.5, 0], ["Cu", "1d", 0, 0, 0.5], ["Al", "2g", 0, 0.5, 0.7574]], "relaxed_in": "r²SCAN", "before_relaxation": {"source": "a calculated one from the Open Quantum Materials Database", "space_group": "P-4m2", "cell": {"a": 4.383, "c": 6.252}, "sites": [["Hf", "2g", 0, 0.5, 0.2358], ["Co", "1a", 0, 0, 0], ["Pd", "1c", 0.5, 0.5, 0.5], ["Cu", "1b", 0.5, 0.5, 0], ["Cu", "1d", 0, 0, 0.5], ["Al", "2g", 0, 0.5, 0.757]]}}, "notes_on_the_results": {"notes": ["The formation energy is relative to hcp Hf, ferromagnetic fcc Co (lower in r²SCAN than its usual form), fcc Pd (ferromagnetic in r²SCAN, unlike the real metal; the moments lower that metal by about 10 meV per Pd atom), fcc Cu and fcc Al."]}, "run_times": {"relaxation_and_ground_state": ["The learned potential PET-OMat, first guess at the structure, which DFT may not use (8 atoms): 15 s on 4 vCPUs (AMD EPYC).", "r²SCAN single point, 10 runs: from 12 s (8 atoms, 72 k-points, spin-polarised) to 50 s (16 atoms, 200 k-points, spin-polarised, light settings) on 4 vCPUs (AMD EPYC), summing to 5.1 min.", "r²SCAN single point, 4 runs (16 atoms, spin-polarised): from 21 s (250 k-points, light settings) to 45 s (384 k-points) on 16 vCPUs (AMD EPYC), summing to 1.9 min.", "r²SCAN relaxation, 2 runs (spin-polarised, 5 steps): 15 s (8 atoms, 288 k-points) and 37 s (16 atoms, 144 k-points) on 16 vCPUs (AMD EPYC).", "r²SCAN single point with band energies (16 atoms, 384 k-points, bands at 164 k-points, spin-polarised): 86 s on 16 vCPUs (AMD EPYC).", "r²SCAN single point with density of states (16 atoms, 105 k-points, 840-point k-mesh for the density of states, spin-polarised): 48 s on 16 vCPUs (AMD EPYC).", "r²SCAN+SOC single point with density of states (16 atoms, 105 k-points, 840-point k-mesh for the density of states): 1.9 min on 16 vCPUs (AMD EPYC).", "Together these used 2.2 vCPU-hours."]}}